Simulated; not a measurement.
{"formula": "B2TeO5", "space_group": "C2/c", "property": "electric field gradients and quadrupole couplings", "method": {"name": "r²SCAN+rVV10", "program": "dft", "known_error": "In our tests on 74 crystals, 83 quadrupole couplings of various elements lay typically 10% from the measured ones, and within 25% four times in five, though small ones can be far off."}, "notes": ["The gradients are for atoms at rest. Vzz is the tensor's principal value of largest size. A coupling is the size of eQVzz/h, for the isotope's tabulated quadrupole moment Q (Stone, IAEA, INDC(NDS)-0833, 2021). A site's number counts its element's sites in the structure's order.", "Spin–orbit coupling is left out, which can move the gradients at and beside Te. In our tests it moved some heavy elements' by next to nothing, and Bi's in Bi₂Se₃ by over half.", "The remaining notes are on the crystal's structure and ground state.", "The gap in r²SCAN+rVV10 is typically 20 to 30% too narrow, by our tests."], "caution": "The crystal's structure or ground state is in some doubt; see the notes after the results.", "structure": {"cell": {"a": 9.459, "b": 10.021, "c": 9.018, "beta": 102.92}, "sites": [["B", "8f", 0.1142, 0.2142, 0.1539], ["B", "8f", 0.1701, 0.4152, 1.0294], ["Te", "8f", 0.1855, 0.0879, 0.6383], ["O", "8f", 0.0771, 0.0857, 0.115], ["O", "8f", 0.0911, 0.3027, 0.0299], ["O", "8f", 0.1502, 0.4887, 0.897], ["O", "8f", 0.1735, 0.2564, 0.2972], ["O", "8f", 0.2235, 0.0407, 0.8509]], "relaxed_in": "r²SCAN+rVV10", "starting_structure": "a calculated one from the Materials Project"}, "values": {"sites": {"B1": {"Vzz_1e21_V_per_m2": 2.62, "asymmetry": 0.29, "Vzz_axis": "at 88° to its shortest bond (to O)", "isotope": "11B", "quadrupole_coupling_size_MHz": 2.57, "highest_NQR_line_MHz": 1.31}, "B2": {"Vzz_1e21_V_per_m2": 2.55, "asymmetry": 0.21, "Vzz_axis": "at 88° to its shortest bond (to O)", "isotope": "11B", "quadrupole_coupling_size_MHz": 2.51, "highest_NQR_line_MHz": 1.26}, "Te": {"Vzz_1e21_V_per_m2": -43.3, "asymmetry": 0.2}, "O1": {"Vzz_1e21_V_per_m2": 9.65, "asymmetry": 0.74, "isotope": "17O", "quadrupole_coupling_size_MHz": 5.98, "highest_NQR_line_MHz": 1.65}, "O2": {"Vzz_1e21_V_per_m2": 8.15, "asymmetry": 0.55, "isotope": "17O", "quadrupole_coupling_size_MHz": 5.05, "highest_NQR_line_MHz": 1.44}, "O3": {"Vzz_1e21_V_per_m2": 10.9, "asymmetry": 0.47, "isotope": "17O", "quadrupole_coupling_size_MHz": 6.75, "highest_NQR_line_MHz": 1.95}, "O4": {"Vzz_1e21_V_per_m2": 7.65, "asymmetry": 0.76, "isotope": "17O", "quadrupole_coupling_size_MHz": 4.74, "highest_NQR_line_MHz": 1.3}, "O5": {"Vzz_1e21_V_per_m2": 10.8, "asymmetry": 0.25, "isotope": "17O", "quadrupole_coupling_size_MHz": 6.69, "highest_NQR_line_MHz": 1.98}}}, "ground_state": {"method": "r²SCAN+rVV10", "program": "dft", "energy_above_hull_meV_per_atom": 90, "magnetic_order": "none"}, "notes_on_the_results": {"notes": ["By Löwdin's projections, B1's p orbital along the axis of Vzz holds 0.50 electrons, and the two across it 0.62 each on average; B2's p orbital along the axis of Vzz holds 0.51 electrons, and the two across it 0.61 each on average. These counts move charge from anions to cations, so they compare only between sites with like neighbours, and to about 0.03 electron. In our tests an imbalance of under 0.2 electron followed the gradient poorly.", "The remaining notes are on the crystal's structure and ground state.", "The crystal's relaxation moved far from the starting structure."]}, "run_times": {"this_property": ["r²SCAN+rVV10 single point with electric field gradients (32 atoms, 100 k-points): 18 s on 16 vCPUs (AMD EPYC).", "r²SCAN+rVV10 single point (32 atoms, 100 k-points): 22 s on 16 vCPUs (AMD EPYC).", "Together these used 11 vCPU-minutes."]}}